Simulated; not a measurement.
{"formula": "AuIn2", "space_group": "P2_1/m", "property": "surface energy and work function", "of": {"face": "(2 1 0)", "termination": "Au, with In at 0.20 Å beneath it as cut"}, "method": {"name": "r²SCAN on a slab", "program": "dft"}, "notes": ["The cut breaks 16.6 Au–In (2.83 to 3.20 Å) and 15.5 In–In (3.10 to 3.63 Å) bonds per nm², for the two new faces together.", "The slab is bare and stoichiometric. A learned potential (PET-OMat) chose its cut and starting positions, from which r²SCAN relaxed it.", "The values leave out spin–orbit coupling."], "caution": "Some of these results are doubtful; see the notes after them.", "values": {"surface_energy_J_per_m2": null, "work_function_eV": null}, "structure": {"cell": {"a": 7.524, "b": 4.174, "c": 8.59, "beta": 90.62}, "sites": [["Au", "2e", 0.2532, 0.25, 0.3656], ["Au", "2e", 0.758, 0.25, 0.1319], ["In", "2e", 0.3669, 0.25, 0.0629], ["In", "2e", 0.4586, 0.25, 0.662], ["In", "2e", 0.8645, 0.25, 0.4382], ["In", "2e", 0.9577, 0.25, 0.8385]], "relaxed_in": "r²SCAN", "starting_structure": "a calculated one from the Materials Cloud three-dimensional crystals database, as copied in the data set Massive Atomic Diversity", "slab": {"atoms": 48, "thickness_A": 11.2, "surface_cell": {"a": 8.59, "b": 11.24, "gamma": 89.6}}}, "ground_state": {"method": "r²SCAN", "program": "dft", "energy_above_hull_meV_per_atom": 114, "magnetic_order": "none"}, "notes_on_the_results": {"notes": ["More than 3.5 Å below the face, neighbouring atoms move 0.5 Å against each other as the slab relaxes, so it may no longer be a piece of this crystal. So its figures are unreliable, and none is given as a value.", "The remaining notes are on the crystal's structure and ground state.", "The crystal lies 114 meV per atom above another structure of this formula, a measured one (COD 9009001) in space group Fm-3m."], "on_the_method": {"known_error": "None applies, since it gives no value."}}, "run_times": {"this_property": ["The learned potential PET-OMat, first guess at the structure, which DFT may not use (12 atoms): 7 s on 4 vCPUs (Intel Xeon).", "The learned potential PET-OMat, screening and relaxations of candidate slabs, 3 runs (at most 112 atoms): from 47 s (1 face) to 5.2 min (15 faces) on 16 vCPUs (Intel Xeon), summing to 6.9 min.", "r²SCAN relaxation in a fixed cell, 5 runs (cell with vacuum): from 50 s (24 atoms, 45 k-points, 5 steps) to 3.2 min (48 atoms, 27 k-points, 4 steps) on 16 vCPUs (Intel Xeon), summing to 9.1 min.", "r²SCAN single point, 9 runs: from 29 s (12 atoms, 832 k-points) to 3.2 min (48 atoms, 52 k-points, cell with vacuum) on 16 vCPUs (Intel Xeon), summing to 13 min.", "Together these used 7.7 vCPU-hours.", "These runs were for 5 cuts of its faces together."]}}